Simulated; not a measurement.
{"formula": "Na5LuMo4O16", "space_group": "I4_1/a", "property": "effective masses", "method": {"name": "r²SCAN without spin–orbit coupling or phonons, as the bare bands' conductivity masses, averaged over each edge's carriers at 300 K", "program": "The DFT code and BoltzTraP2 26.3.1"}, "notes": ["A carrier's mass is the harmonic mean over directions.", "The distance to the next band is the least at one k-point, among the states within 0.1 eV of the edge.", "r²SCAN puts lutetium's filled 4f level too high, so it may form the valence top here or mix into it, where a real crystal's doesn't.", "The remaining notes are on the crystal's structure and ground state.", "In a wide-gap oxide of Ti, V, Nb, Ta, Mo or W, the gap in r²SCAN is typically 0 to 15% below the measured edge of absorption, by our tests."], "caution": "Some of these results are doubtful; see the notes after them.", "values": {"electron_mass_mₑ": 4.2, "electron_masses_by_direction_mₑ": {"in the ab plane": 3.5, "along c": 7.1}, "electron_density_of_states_mass_mₑ": 4.0, "effective_density_of_conduction_states_at_300_K_per_cm3": 2e+20, "conduction_bottom_at": "Γ", "distance_to_the_next_conduction_band_eV": 0.06, "hole_mass_mₑ": 13, "hole_masses_by_direction_mₑ": {"in the ab plane": 12, "along c": 14}, "hole_density_of_states_mass_mₑ": 12, "effective_density_of_valence_states_at_300_K_per_cm3": 1.1e+21, "valence_top_at": "Γ", "distance_to_the_next_valence_band_eV": 0.0}, "structure": {"origin_choice": 2, "cell": {"a": 11.32, "c": 11.279}, "sites": [["Na", "4a", 0, 0.25, 0.125], ["Na", "16f", 0.1196, 0.0454, 0.8445], ["Lu", "4b", 0, 0.25, 0.625], ["Mo", "16f", 0.0924, 0.0676, 0.3646], ["O", "16f", 0.0311, 0.3976, 0.2756], ["O", "16f", 0.061, 0.3619, 0.7867], ["O", "16f", 0.0812, 0.4271, 0.5605], ["O", "16f", 0.1803, 0.4655, 0.9785]], "relaxed_in": "r²SCAN", "starting_structure": "a measured one from the Crystallography Open Database"}, "ground_state": {"method": "r²SCAN", "program": "dft", "energy_above_hull_meV_per_atom": 0, "magnetic_order": "none"}, "notes_on_the_results": {"notes": ["Two bands meet at the valence top, to within 5 meV."], "on_the_method": {"known_error": "We have no test on bands as narrow as its electrons' and holes', whose masses depend strongly on the functional, and whose real carriers often hop as small polarons."}}, "run_times": {"this_property": ["r²SCAN single point with band energies, 5 runs (52 atoms, 16 k-points): from 15 s (bands at 14 k-points) to 3.4 min (bands at 320 k-points) on 16 vCPUs (AMD EPYC), summing to 7.7 min.", "BoltzTraP2, band interpolation and Boltzmann transport (52 atoms, 28 bands, 137 irreducible k-points): 6 s on 4 vCPUs (AMD EPYC).", "Together these used 2.1 vCPU-hours."]}}